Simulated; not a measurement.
{"formula": "Rb4Cu2BiAs", "space_group": "Amm2", "property": "relaxed structure and formation energy", "method": {"name": "r²SCAN+rVV10", "program": "dft"}, "notes": ["A learned potential took the relaxation's first steps, and DFT finished it. No distortion of lower symmetry was looked for, except any that an order of spins or orbitals brings, so the crystal may be unstable against one.", "The values with spin–orbit coupling rest on a further run, with no atom moved. All the others leave it out.", "The hull is built from a list of measured and predicted phases of these elements, in the same method. Most of those were relaxed by a learned potential and then loosely by DFT, which in a few left the potential's cell as it was.", "In our tests the cohesive energies of 22 transition metals missed by 0.4 eV per atom on average, and a compound carries its elements' errors in proportion.", "Without spin–orbit coupling, which lowers free atoms of Tl, Pb, Bi and Po, the cohesive energy is too high.", "A label such as Rb1 counts that element's sites, in the structure's order.", "The formation energy is relative to bcc Rb, fcc Cu, rhombohedral Bi and grey As.", "Our list of phases has no other structure of this formula, so none was compared."], "caution": "Some of these results are doubtful; see the notes after them.", "values": {"formation_energy_eV_per_atom": -0.353, "energy_above_hull_meV_per_atom": 35, "cohesive_energy_eV_per_atom": 2.5, "band_gap_eV": 1.06, "gap_is_direct": false, "least_direct_gap_eV": 1.11, "density_g_per_cm3": 4.66, "volume_Å3_per_atom": 33.54, "magnetic_order": "none", "formation_energy_with_spin_orbit_eV_per_atom": -0.344, "band_gap_with_spin_orbit_eV": 0.96, "least_direct_gap_with_spin_orbit_eV": 1.05, "dimensions_of_bonding": 3, "is_polar": true, "nearest_neighbours_Å": {"Cu–As": 2.3, "Cu–Bi": 2.59, "Rb–Rb": 3.43, "Rb–As": 3.56}, "neighbours": {"Rb1": "7 Rb (1 at 3.43 and 6 at 3.93 to 4.33 Å), 2 Cu at 3.51 Å, 2 As at 3.68 Å and 2 Bi at 3.72 and 3.92 Å [1 more Bi at 4.52 Å]", "Rb2": "2 As at 3.56 and 3.63 Å, 4 Cu (2 at 3.62 and 2 at 3.92 Å), 7 Rb at 3.76 to 4.19 Å and 2 Bi at 3.86 Å", "Cu": "1 As at 2.30 Å, 1 Bi at 2.59 Å, 1 Cu at 2.64 Å and 2 Rb at 3.51 Å", "Bi": "2 Cu at 2.59 Å (94° apart) and 8 Rb (2 at 3.72, 4 at 3.86 and 2 at 3.92 Å) [2 more Rb at 4.52 Å]", "As": "2 Cu at 2.30 Å (70° apart) and 8 Rb (2 at 3.56, 2 at 3.63 and 4 at 3.68 Å)"}, "lowest_mixture_of_other_formulas": [{"formula": "Rb2CuAs", "space_group": "Cmcm", "share_of_atoms": 0.5, "formation_energy_eV_per_atom": -0.414, "structure_is_by_analogy": true}, {"formula": "Rb3Bi", "space_group": "Fm-3m", "share_of_atoms": 0.25, "formation_energy_eV_per_atom": -0.48, "structure_is_from": "the Materials Project"}, {"formula": "RbBi", "space_group": "P2_1/c", "share_of_atoms": 0.125, "formation_energy_eV_per_atom": -0.483, "structure_is_from": "the Materials Project"}, {"formula": "Cu", "share_of_atoms": 0.125}], "energy_above_that_mixture_meV_per_atom": 35}, "structure": {"cell": {"a": 6.43, "b": 10.833, "c": 7.703}, "sites": [["Rb", "4d", 0, 0.1584, 0], ["Rb", "4e", 0.5, 0.1735, 0.3245], ["Cu", "4c", 0.2945, 0, 0.6879], ["Bi", "2a", 0, 0, 0.4577], ["As", "2b", 0.5, 0, 0.9325]], "relaxed_in": "r²SCAN+rVV10", "before_relaxation": {"source": "a calculated one from the Open Quantum Materials Database", "space_group": "Amm2", "cell": {"a": 6.613, "b": 10.98, "c": 7.798}, "sites": [["Rb", "4d", 0, 0.1603, 0], ["Rb", "4e", 0.5, 0.1732, 0.3253], ["Cu", "4c", 0.2907, 0, 0.687], ["Bi", "2a", 0, 0, 0.4539], ["As", "2b", 0.5, 0, 0.9279]]}}, "notes_on_the_results": {"notes": ["No moments survive from a start with parallel spins.", "The band gap is indirect, from the zone-boundary point k = (0.5, 0.5, 0.5) to Γ. The least direct gap lies at Γ. Here k is in the reciprocal axes of the conventional cell.", "At its size, the gap in r²SCAN+rVV10 is typically 20 to 40% too narrow, by our tests, and can be under half the real one."], "on_the_method": {"known_error": "On compounds with a large volume per atom in our tests, it missed measured formation enthalpies by 0.06 eV per atom and volumes by 1.7% on average. Its competing phases and elements may have used any of our builds. Put on one zero, their energies agreed within 0.13 meV per atom in nine of ten, but about one magnetic run in fifty ended in another state."}}, "run_times": {"relaxation_and_ground_state": ["The learned potential PET-MAD, first guess at the structure, which DFT may not use (8 atoms): 14 s on 4 vCPUs (AMD EPYC).", "r²SCAN+rVV10 single point, 3 runs (8 atoms): from 10 s (3×3×3 k-mesh) to 38 s (36 k-points, spin-polarised) on 4 vCPUs (Intel Xeon), summing to 73 s.", "r²SCAN+rVV10 relaxation (8 atoms, 36 k-points, 5 steps): 23 s on 4 vCPUs (Intel Xeon).", "r²SCAN+rVV10 single point with band energies, 2 runs (8 atoms, 36 k-points): 23 s (bands at 19 k-points) and 29 s (bands at 54 k-points) on 4 vCPUs (Intel Xeon).", "r²SCAN+rVV10+SOC single point with band energies (8 atoms, 3×3×3 k-mesh, bands at 8 k-points): 11 s on 16 vCPUs (Intel Xeon).", "Together these used 14 vCPU-minutes."]}}